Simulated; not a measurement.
{"formula": "Ca2(Se2O5)(SeO3)", "space_group": "P-1", "property": "band gap", "method": {"name": "HSE06, without phonons or spin–orbit coupling, but for the values that name the coupling", "program": "dft"}, "notes": ["HSE06's band edges were sought on its k-mesh, at points where the ground state's bands lie at or near their edges, and where its own levels pointed to a narrower gap. So a place that symmetry doesn't fix is usually taken from those bands, and is only rough.", "Coordinates of k are in the reciprocal axes of the conventional cell."], "values": {"band_gap_eV": 4.92, "gap_type": "indirect", "valence_top_at": "zone-boundary point k = (0.5, 0, −0.5)", "conduction_bottom_at": "near k = (−0.08, 0.29, 0.11)", "least_direct_gap_eV": 4.98, "least_direct_gap_at": "Γ", "band_gap_with_spin_orbit_eV": 4.92}, "structure": {"cell": {"a": 5.521, "b": 8.255, "c": 8.725, "alpha": 92.8, "beta": 95.91, "gamma": 97.33}, "sites": [["Ca", "2i", 0.2079, 0.3392, 0.0381], ["Ca", "2i", 0.258, 0.5442, 0.6525], ["Se", "2i", 0.225, 0.1774, 0.4207], ["Se", "2i", 0.2734, 0.9435, 0.8177], ["Se", "2i", 0.3242, 0.6899, 0.2396], ["O", "2i", 0.0054, 0.0222, 0.3112], ["O", "2i", 0.0484, 0.3147, 0.4782], ["O", "2i", 0.0484, 0.5733, 0.1788], ["O", "2i", 0.1819, 0.7547, 0.8702], ["O", "2i", 0.2486, 0.0731, 0.9628], ["O", "2i", 0.3674, 0.2668, 0.2798], ["O", "2i", 0.4114, 0.6267, 0.4159], ["O", "2i", 0.4903, 0.4178, 0.86]], "relaxed_in": "r²SCAN", "starting_structure": "a calculated one from the Materials Project"}, "ground_state": {"method": "r²SCAN", "program": "dft", "energy_above_hull_meV_per_atom": 0, "band_gap_eV": 3.94, "magnetic_order": "none"}, "notes_on_the_results": {"notes": ["Spin–orbit coupling doesn't change the gap in r²SCAN on this structure, and so is taken not to change HSE06's."], "on_the_method": {"known_error": "In our tests on crystals other than halides to which it gave 4 to 6 eV, HSE06 missed 14 measured band gaps by 0.4 eV on average, nearly always too narrow, and 28 edges of absorption by as much, either way."}}, "run_times": {"this_property": ["HSE06 single point with band energies (26 atoms, 18 k-points, bands at 2 k-points): 31 s on 16 vCPUs (AMD EPYC).", "r²SCAN+SOC single point with band energies (26 atoms, 24 k-points, with a search for the band edges over many further k-points): 28 s on 16 vCPUs (AMD EPYC).", "Together these used 16 vCPU-minutes.", "Of these, the runs added for a study of the band edges with spin–orbit coupling (methods run: r²SCAN+SOC) used 7.5 vCPU-minutes.", "A calculation may also rest on runs that weren't added for it."]}}